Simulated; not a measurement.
{"formula": "NaAgNpBr6", "space_group": "P-31c", "property": "Mössbauer parameters", "of": {"nucleus": "237Np"}, "method": {"name": "r²SCAN", "program": "dft", "known_error": "In our tests its isomer shifts missed 6 measured ones by 6 mm/s on average, of a range of 92."}, "notes": ["The parameters are for atoms at rest. They are calculated with harder PAW data than usual. Velocities are for the γ ray of 59.54 keV. They are calculated without the U, on the structure and in the magnetic order that r²SCAN+U gave. The coupling is eQVzz, for the ground level's tabulated quadrupole moment Q of +3886 mb (Stone, IAEA, INDC(NDS)-0833, 2021).", "The isomer shift is against NpAl₂, from the density at the nucleus by a straight line that is fitted to the measured shifts of 6 sites. So few sites, of which only one is in a metal, make the known error itself unsure. The one of Np(VI) was missed by 16 mm/s when it was left out of the fit. We haven't compared this nucleus's calculated couplings with measured ones.", "Spin–orbit coupling is left out, which can move the gradients at and beside Np. In our tests it moved some heavy elements' by next to nothing, and Bi's in Bi₂Se₃ by over half.", "The gradients are those of the magnetic state, whose order, uneven filling of the orbitals or slight distortion can give a site a gradient or an asymmetry that the structure's symmetry forbids.", "The remaining notes are on the crystal's structure and ground state.", "The ground state's moments on neptunium are the spins alone, without the orbital moments that spin–orbit coupling brings. The real moments on neptunium, and their order, may be quite different, or they may vanish.", "r²SCAN+U can choose the wrong magnetic order, or give one to a crystal that really has none."], "caution": "The crystal's structure or ground state is in some doubt; see the notes after the results.", "values": {"sites": {"Np": {"isomer_shift_mm_per_s": -1, "quadrupole_coupling_mm_per_s": null}}}, "structure": {"cell": {"a": 7.162, "c": 12.712}, "sites": [["Na", "2c", "1/3", "2/3", 0.25], ["Ag", "2b", 0, 0, 0], ["Np", "2d", "2/3", "1/3", 0.25], ["Br", "12i", 0.018, 0.347, 0.6242]], "relaxed_in": "r²SCAN+U (U = 1 eV on Np)", "starting_structure": "a calculated one from the Alexandria database"}, "ground_state": {"method": "r²SCAN+U", "program": "dft", "energy_above_hull_meV_per_atom": 2, "magnetic_order": "antiferromagnetic", "kind_of_order_is_decided_in_this_method": false}, "notes_on_the_results": {"notes": ["At Np the calculation gives a quadrupole coupling eQVzz of −0.72 mm/s, from Vzz = −0.37 along c and η = 0, with Vzz in 10²¹ V/m².", "No quadrupole coupling is given as a value, since the f shell may be partly filled, and this calculation can't be relied on for which of its orbitals are filled.", "No hyperfine field is given, since at Np it usually comes mostly from the 5f electrons' orbital moment, which needs spin–orbit coupling.", "The remaining notes are on the crystal's structure and ground state.", "The magnetic order is undecided, since the lowest states are too close to rank with confidence. The spins lie 7.2 Å or more apart and hardly couple, so they would be paramagnetic at all but the lowest temperatures.", "The gap depends on the order: in r²SCAN+U and on the same k-points, another state, with a net moment of 3.0 μB per formula unit, has a gap that is 0.09 eV narrower.", "The electrons with a U may settle in several states, and this is the lowest that a search found in this cell."]}, "run_times": {"this_property": ["r²SCAN single point (18 atoms, 32 k-points, spin-polarised): 2.0 min on 4 vCPUs (Intel Xeon).", "r²SCAN single point (18 atoms, 75 k-points, spin-polarised): 47 s on 16 vCPUs (Intel Xeon).", "r²SCAN single point with electric field gradients (18 atoms, 75 k-points, spin-polarised, 800 eV cutoff): 3.1 min on 16 vCPUs (Intel Xeon).", "Together these used 70 vCPU-minutes."]}}